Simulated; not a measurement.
{"formula": "LiSrGa", "space_group": "I4/mmm", "property": "Bader charges", "method": {"name": "r²SCAN, with Bader's analysis of the density", "program": "our DFT code", "known_error": "In our tests on over 100 crystals, our DFT code's and VASP's mean charges of an element differed by 0.01 e in the median, and by about 0.3 e at most, in perchlorates, where our DFT code's match a calculation with all the electrons."}, "notes": ["A Bader charge is not an oxidation state: in a salt it's usually smaller, and in an alloy it also counts how the atoms share the space.", "Our own script averages the atoms' charges, and gives any maximum of the density on a bond between two like atoms of a non-metal or metalloid to those atoms.", "Electrons between the atoms, as in an electride, count as an atom's unless the density has a maximum there."], "values": {"mean_charges_e": {"Li": 0.83, "Sr": 1.25, "Ga": -2.09}, "mean_basin_volumes_Å3": {"Li": 4.0, "Sr": 24.8, "Ga": 50.1}}, "structure": {"cell": {"a": 4.731, "c": 14.099}, "sites": [["Li", "4c", 0, 0.5, 0], ["Sr", "4e", 0, 0, 0.1717], ["Ga", "4e", 0, 0, 0.4084]], "relaxed_in": "r²SCAN", "starting_structure": "a calculated one from the Open Quantum Materials Database"}, "ground_state": {"method": "r²SCAN", "program": "our DFT code", "energy_above_hull_meV_per_atom": 0, "magnetic_order": "none"}, "run_times": {"this_property": ["Our DFT code, r²SCAN single point with Bader charges (6 atoms, 576 k-points): 24 s on 4 vCPUs (Intel Xeon)."]}}